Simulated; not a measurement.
{"formula": "Mg3Ag4Sn2", "space_group": "C2/m", "property": "optical response and colour of a metal", "method": {"name": "r²SCAN", "program": "dft", "known_error": "In our tests on 21 metals, its reflectance near 633 nm missed the measured one by 4 percentage points in the median, but by 19 to 28 in copper, TiN and AuAl₂, and in an earlier test by 38 in VN."}, "notes": ["The spectrum is that of independent particles, without local fields or spin–orbit coupling. The free electrons' damping isn't calculated, but taken as 0.1 eV. The transitions between bands are smeared by 0.1 eV, and their lifetimes, which would smooth peaks and dips, are left out.", "A reflectance is a flat surface's at normal incidence, and the colour is that of its mirror reflection in daylight. They and ε are means over polarisations. The film is free-standing and has that mean ε, and the sunlight is AM1.5G. The sphere is far smaller than the wavelength, and a value for a range is a mean over photon energy.", "r²SCAN puts the filled d bands of Ag too high, so any transitions from them begin too low, in a true metal by some tenths of an eV.", "The lowest plasmon is taken as the first energy at which ε₁ rises through zero with an ε₂ under 2, or under 5 if that zero is sharp. The strongest peak of energy loss can lie far higher. Over 8 eV ε₁ often grazes zero, so the plasmon can be many eV wide, and another zero could have counted. Its energy hasn't been tested against measurement."], "structure": {"cell": {"a": 9.324, "b": 4.564, "c": 8.926, "beta": 93.39}, "sites": [["Mg", "2a", 0, 0, 0], ["Mg", "4i", 0.3579, 0, 0.5657], ["Ag", "4i", 0.0783, 0, 0.6309], ["Ag", "4i", 0.2905, 0, 0.8889], ["Sn", "4i", 0.4035, 0, 0.1925]], "relaxed_in": "r²SCAN", "starting_structure": "a calculated one from the Alexandria database"}, "values": {"unscreened_plasma_energy_of_free_electrons_eV": 5.03, "least_unscreened_plasma_energy_over_polarisations_eV": 4.68, "polarisation_of_plasmon_and_onset": "in the direction in which the crystal conducts best", "lowest_plasmon_eV": 10.91, "interband_onset_eV": null, "reflectance_percent": {"450 nm": 67, "550 nm": 63, "633 nm": 62, "650 nm": 62}, "permittivity_at_633_nm": {"ε1": -6.6, "ε2": 26}, "interband_ε2": {"0.5 eV": 30, "0.75 eV": 31, "1 eV": 36, "1.25 eV": 36, "1.5 eV": 31, "2 eV": 25, "3 eV": 12, "5 eV": 3.1}, "plasmonic_quality_−ε1/ε2_at_633_nm": 0.26, "colour_CIELAB": {"L*": 84, "a*": 0, "b*": -3, "C*": 3}, "sunlight_absorbed_by_an_opaque_piece_percent": 35, "daylight_through_a_10_nm_film_percent": 18, "width_of_hyperbolic_range_eV": 0.0, "absorption_of_a_small_sphere_in_water_um2_per_um3": {"400 to 700 nm": 12, "700 to 1350 nm": 4.4}, "mean_interband_ε2_from_800_to_2500_nm": 33}, "ground_state": {"method": "r²SCAN", "program": "dft", "energy_above_hull_meV_per_atom": 105, "magnetic_order": "none"}, "notes_on_the_results": {"notes": ["The free electrons' plasma energy is 5.03 eV (5.3 nearly perpendicular to the ab plane, 5.1 along b and 4.7 at 3° from a). The plasmon is given for light polarised in the direction in which the crystal conducts best. With the transitions between bands, the lowest plasmon lies at 10.91 eV, where that polarisation's ε₁ rises through zero and ε₂, with the free electrons' part, is 1.0.", "Up to 8 eV, the mean ε₂ of the transitions between bands has a local peak of 36 at 1.1 eV. For light polarised in the direction in which the crystal conducts best, the ε₂ of the transitions between bands is already over 1 at 0.3 eV, the lowest energy that is looked at, so no onset is given. A clear window, in which it stays under 1 just above the plasmon, is looked for only where the plasmon lies under 5 eV.", "At 633 nm, by axis, ε is −16 + 29i at 22° from c, −4.2 + 27i at 18° from a and 0.18 + 21i along b. Depending on the polarisation, the reflectance runs from 55 to 70%, a contrast of 16 points by the unrounded values.", "The absorption of a small sphere of it in water has no strong, clear peak between 0.5 and 5 eV, but rises to 173 μm² per μm³ by 5 eV. The sphere's plasmon needs ε₁ near −3.5 and a small ε₂.", "From 0.80 eV to 1.78 eV, ε₁ is negative for one polarisation and positive for another, and that is the widest of several such stretches. But to count as hyperbolic it has to be larger in size than ε₂ in both, and no such range is 0.05 eV wide. Within that stretch it comes nearest at 0.90 eV, where ε is −12 + 47i at 9° from c and 7.2 + 29i nearly perpendicular to the bc plane."]}, "run_times": {"this_property": ["r²SCAN single point with independent-particle optics (9 atoms, 320 k-points, 160-point k-mesh for the optics, 123 bands, k·p interpolation between the k-points): 4.3 min on 4 vCPUs (Intel Xeon)."]}}